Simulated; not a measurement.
{"formula": "Cu2ZnSnSe2S2", "space_group": "Fmm2", "property": "lattice thermal conductivity", "of": {"temperature_K": 600}, "method": {"name": "the phonons' Boltzmann equation with three-phonon, four-phonon and isotope scattering, and wave-like tunnelling between branches, on forces from r²SCAN", "program": "The DFT code, phono3py 4.13 and FourPhonon 1.3, with our own scripts for the force constants", "known_error": "In our tests near 300 K, some in PBEsol, crystals that were too anharmonic for this method or had imaginary modes came out at 0.3 to 4 times the measured value."}, "notes": ["Se and S are ordered here on sites with like surroundings, over which a real sample may mix them at random. The conductivity is the ordered model's. Scattering by disorder is left out, so the disordered alloy's may be several times lower, above all where it mixes unlike masses.", "Wavevectors q are in the reciprocal axes of the conventional cell.", "The values leave out spin–orbit coupling.", "The remaining notes are on the crystal's structure and ground state.", "r²SCAN puts Cu's and Ag's filled d levels too high, so such a compound's gap is typically 0.6 to 1.1 eV too narrow, and can close."], "caution": "Some of these results are doubtful; see the notes after them.", "structure": {"cell": {"a": 7.794, "b": 7.877, "c": 11.151}, "sites": [["Cu", "8b", 0.25, 0.25, 0], ["Zn", "4a", 0, 0, 0.2283], ["Sn", "4a", 0, 0, 0.7349], ["Se", "8c", 0, 0.2388, 0.3705], ["S", "8d", 0.2447, 0, 0.1036]], "relaxed_in": "r²SCAN", "starting_structure": "a calculated one from the Materials Project"}, "values": {"conductivity_W_per_m_K": null}, "ground_state": {"method": "r²SCAN", "program": "dft", "energy_above_hull_meV_per_atom": 21, "magnetic_order": "none"}, "notes_on_the_results": {"notes": ["The conductivity isn't settled, since in displacements as large as thermal motion's at 600 K the cubic forces are 30.9% of the harmonic ones, and we trust force constants of the lattice at rest only up to 30%. Its phonons' widths are on average 6.5% of their frequencies. The fitted force constants give no imaginary phonon.", "The solution itself came to 3.18 W/(m K), as a mean over directions. That and the figures below may be far off, and count as no values. In our tests, crystals that were too anharmonic mostly came out at 0.4 to 0.9 times their measured conductivities, but CuI at 4 times. The force constants were fitted to the forces in 178 randomly displaced supercells, without the long-range forces of Born charges, for which the crystal's gap in r²SCAN is too narrow.", "By direction, the solution came to 3.27 W/(m K) along a, 3.52 along b and 2.74 along c.", "The heat capacity is 1.90 MJ/(m³ K). In displacements as large as classical thermal motion's, the cubic forces are 31% of the harmonic ones. The strongest bonds set that figure, which says little of a loosely held atom. Over all the modes, most of which carry little heat, the phonons' widths are on average 6.5% of their frequencies, and would be 3.5% without four-phonon scattering. Four-phonon collisions make 27% of the scattering of those that carry the heat.", "Half of the heat is carried by phonons below 32 cm⁻¹, and nine tenths below 72, in a spectrum that reaches 333 and whose widest gap runs from 238 to 259. Half is carried by free paths of over 87 nm, in modes that hold 0.32% of the heat capacity. Half is carried by phonons that are faster than 2.3 km/s, and half by those that live longer than 35 ps. These medians follow whichever modes still carry the heat, so more scattering can raise them.", "By frequency, 21% of the heat is carried below 20 cm⁻¹, and from there, in steps of 10 cm⁻¹, the shares are 26, 15, 16, 7, 4, 3, 2 and 2%, with 3% above 100. By branch, counted from the lowest at each wavevector, the first 6 carry 31, 30, 26, 1, 1 and 3%, and the other 18 together 7%.", "These are the 8 modes with the largest shares of the heat on this mesh of 1,260 wavevectors, each with its number of equivalent wavevectors, its frequency, speed and lifetime, and their joint share: branch 3 at q = (0, 0, 1/5), ×2, 25 cm⁻¹, 4.2 km/s, 83 ps, 3.8%; branch 3 at q = (0, 1/7, 0), ×2, 30 cm⁻¹, 4.8 km/s, 60 ps, 3.6%; branch 3 at q = (1/9, 0, 0), ×2, 22 cm⁻¹, 4.5 km/s, 95 ps, 3.6%; branch 3 at q = (1/9, 1/7, 0), ×4, 33 cm⁻¹, 4.3 km/s, 42 ps, 3.2%; branch 3 at q = (0, 1/7, 1/5), ×4, 41 cm⁻¹, 4.7 km/s, 35 ps, 3.2%; branch 2 at q = (1/9, 0, 0), ×2, 13 cm⁻¹, 2.7 km/s, 220 ps, 3.0%; branch 2 at q = (1/9, 1/7, 0), ×4, 21 cm⁻¹, 2.7 km/s, 88 ps, 2.7%; branch 1 at q = (1/9, 1/7, 1/5), ×8, 18 cm⁻¹, 2.0 km/s, 89 ps, 2.5%. The modes nearest Γ also stand for the longer waves that the mesh misses, so their shares, and those of the lowest frequencies, depend on the mesh. The four-phonon rates are sampled at random, so the lifetime and share of a mode that is scattered mostly that way can be far off.", "It would be 38% higher without four-phonon scattering, the same with one isotope of each element, and the same by relaxation times, which treat every collision as resisting the flow. Tunnelling between modes gives 5% of it, or 0.17 W/(m K), which is left out of the shares of the heat above. Our own correction for the longest sound waves, which phono3py's mesh samples poorly, gives 16% of the conductivity. In grains of 100 nm, whose walls scatter every phonon, it is 1.76 W/(m K), or 55% as much. Of the heat in those grains, tunnelling aside, half is carried below 44 cm⁻¹ and nine tenths below 88, and the lowest three branches carry 77%. With the bulk crystal's tunnelling, the conductivity within such a grain is 1.83 W/(m K) along a, 2.01 along b and 1.44 along c. Tunnelling isn't calculated again for the mean values without four-phonon scattering, with one isotope of each element and in grains, but is held at 0.17 W/(m K).", "By the fitted force constants, the lowest optical mode at Γ is 63 cm⁻¹, moving the atoms mostly along a, with 32% of its kinetic energy on Cu, 26% on Sn, 18% on Zn and 16% on Se; and the lowest mode of the waves that double the cell, at the zone-boundary point q = (1, 0, 0), is 46 cm⁻¹, moving the atoms mostly along a, with 55% of its kinetic energy on Cu and 45% on Se.", "At 600 K its phonons are strongly damped. Heat then also shifts their frequencies, which is left out, and can change the value by a third or more.", "A separate calculation of its harmonic spectrum, by frozen waves, found no imaginary mode at its own wavevectors."]}, "run_times": {"this_property": ["Drawing of randomly displaced supercells: 1 s on 4 vCPUs (AMD EPYC).", "r²SCAN single point, 182 runs: from 17 s (24 atoms, 32 k-points) to 92 s (40 atoms, 32 k-points) on 16 vCPUs, summing to 94 min.", "phono3py and FourPhonon, phonon Boltzmann transport with three-phonon scattering and randomly sampled four-phonon processes, after a fit of force constants to given forces (8 atoms, 1,260 three-phonon q-points): 4.0 min on 16 vCPUs (AMD EPYC).", "Together these used 26 vCPU-hours."]}}